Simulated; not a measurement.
{"formula": "TiW7", "space_group": "P4/mmm", "property": "dilute substitutional solute", "of": {"solute": "Si"}, "method": {"name": "r²SCAN supercell, relaxed in a fixed cell and corrected for its strain", "program": "dft", "known_error": "In pure non-magnetic metals, plain r²SCAN missed 22 measured heats of solution by 0.13 eV on average and up to 0.5, 32 changes of volume by 0.6 Å³ and up to 3.8, with transition metals' the worst, and 18 bindings with a vacancy by 0.07 eV and up to 0.2, and all three heats at saturation were 0.3 to 0.7 eV too high; no compound was checked."}, "notes": ["One atom of Si took the place of one of W or Ti in a supercell of 64 atoms that repeats every 11.0 Å, and the atoms were relaxed in the fixed cell. Each of five unlike sites was calculated.", "An element's sites are numbered in the order in which the structure lists them.", "The values leave out spin–orbit coupling."], "structure": {"cell": {"a": 4.474, "c": 6.326}, "sites": [["Ti", "1a", 0, 0, 0], ["W", "1b", 0, 0, 0.5], ["W", "1c", 0.5, 0.5, 0], ["W", "1d", 0.5, 0.5, 0.5], ["W", "4i", 0, 0.5, 0.2507]], "relaxed_in": "r²SCAN", "starting_structure": "a calculated one from the Open Quantum Materials Database"}, "values": {"replaces": "W", "site": ["W", "4i", 0, 0.5, 0.2507], "heat_of_solution_from_its_element_eV": 0.43, "chemical_potential_of_the_replaced_atom_for_that_heat_from_its_element_eV": -0.03, "heat_of_solution_at_saturation_eV": 1.97, "change_of_volume_Å3_per_solute_atom": -2.3}, "ground_state": {"method": "r²SCAN", "program": "dft", "energy_above_hull_meV_per_atom": 0, "magnetic_order": "none"}, "notes_on_the_results": {"notes": ["Its heat of solution on W4 is 0.43 eV, counted from Si (space group Fd-3m). That is for the growth of the host that favours the solute most, with a chemical potential, counted from the element at 0 K, of −0.03 eV for W, in equilibrium with solid TiW₅ (structure by analogy). The heat would be 0.73 eV on W2, 0.75 eV on Ti, 1.00 eV on W3 and 1.25 eV on W1, in the growth that favours each. At saturation the heat on W4 is 1.97 eV, with chemical potentials, counted from the elements at 0 K, of −1.54 eV for Si and −0.02 eV for W, in equilibrium with solid TiW₈ from OQMD and solid Ti₅Si₃ from the Materials Project. That heat depends on how stable solid TiW₈ really is, for which only a predicted structure was used. The higher the heat at saturation, the less dissolves.", "With the Si on W4, relaxing moves the nearest atoms: 12 W by 0.01 Å inwards on average; 2 Ti by 0.01 Å inwards. The Si stays on the site, and as nearest neighbours has 2 Ti at 2.74 Å and 12 W at 2.74 to 3.16 Å. By the cell's stress and the host's bulk modulus, each atom of Si would shrink the crystal by 2.3 Å³, or 14% of a mean atom's volume. This state has no moments, and no run started with one on the solute.", "On W2 the Si would change the volume by −3.1 Å³, and has 10 W at 2.75 to 3.14 Å and 4 Ti at 3.11 Å. On Ti it would change the volume by −2.6 Å³, and has 14 W at 2.74 to 3.14 Å. On W3 it would change the volume by −2.6 Å³, and has 14 W at 2.74 to 3.14 Å. On W1 it would change the volume by −2.8 Å³, and has 12 W at 2.74 to 3.14 Å and 2 Ti at 3.10 Å.", "No site between the atoms was calculated. Each cell was relaxed again after the Si had been pushed 0.3 Å off its place, so that no symmetry could hold it. That gained no more than 0.02 eV. A lower form may still have been missed. Zero-point motion and the entropy of vibrations are left out."]}, "run_times": {"this_property": ["Choice of a supercell: 4 s on 16 vCPUs (AMD EPYC).", "r²SCAN single point (8 atoms, 1,536 k-points): 12 s on 4 vCPUs (Intel Xeon 6975P-C).", "r²SCAN single point, 2 runs (8 atoms, 1,536 k-points): 26 to 27 s each on 4 vCPUs (AMD EPYC).", "r²SCAN single point, 10 runs (64 atoms): from 36 s (3×3×3 k-mesh, spin-polarised) to 3.8 min (192 k-points) on 16 vCPUs, summing to 14 min.", "r²SCAN relaxation in a fixed cell, 15 runs (64 atoms, 3×3×3 k-mesh): from 24 s (4 steps) to 3.0 min (5 steps) on 16 vCPUs (AMD EPYC), summing to 19 min.", "Together these used 8.8 vCPU-hours.", "Its runs, timed or not, include those on the perfect crystal, but not any shared ones behind its elements' energies and its competing phases."]}}